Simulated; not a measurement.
{"formula": "GeSi3", "space_group": "P-4m2", "property": "a dopant's or impurity's charge states, levels and formation energy", "of": {"defect": "Hf on Si's site", "site": ["Si", "2g", 0, 0.5, 0.2549]}, "series": ["Guests on Si's site in GeSi3 (P-4m2)", "Hf on Si's site in different crystals"], "results": {"r²SCAN": {"method": {"name": "r²SCAN supercell at one k-point, searched from several starting structures in PBEsol, corrected for its size, and set against HSE06's band edges, with the energies of the states that are stable or nearly so from a larger supercell of 96 atoms at four k-points", "program": "VASP 6.6.1 for the supercells and the alignment of the band edges, and our DFT code for the host's permittivities, gap in HSE06 and competing phases, with our own scripts for the search, the relaxations and the size correction", "known_error": "As it's run here, against 33 measured levels of 4d and 5d metals on a site (21 in Si or Ge), this method was 0.18 eV off on average, or 14% of the gap (35% at worst), and mostly too high, where guessing mid-gap is 26% off. Any that it didn't find in the gap (5) count as at its edge. That passed our mark. For impurities of all sorts it missed our pass mark in Ge, since it lacked over a fifth of the levels and it often mistook the change from one guest to another: 29 levels were 24% of the gap off on average, and mostly too high. The tests of the method as it's run here weren't blind: the calculation, and our rules for which values count, were refined after results on those cases had been seen, though nothing was fitted to them. Formation energies were checked only for 8 interstitial 3d metals in Si, and were 0.43 eV (16%) from measured ones on average, and mostly too low.", "formation_energies": "They are VASP's, all lowered by 0.01 eV, which is our DFT code's difference from it on single points at a charge of 0, each with its own elements. That is because VASP's PAW files here are lighter."}, "values": {"host_band_gap_in_HSE06_eV": 0.92, "stable_charges": [0], "transition_levels": [], "formation_energy_with_fermi_level_at_valence_band_top_eV": {"+2": 4.08, "+1": 4.02, "0": 3.86, "-1": 5.08, "-2": 6.69}, "formation_energy_with_fermi_level_in_mid_gap_eV": 3.86, "growth_for_these_energies": {"favours_the_defect": "most", "chemical_potentials_from_elements_at_0_K_eV": {"Hf": -1.72, "Si": 0.0}, "in_equilibrium_with": ["the phases into which the crystal would decompose, in its place", "elemental Si", "solid HfSi from the Materials Project"]}}, "bader_charges": {"method": "Bader's partition of r²SCAN's density in our DFT code, on VASP's structures and spins, in units of e. They are usually much smaller than formal charges.", "doubt": "For this defect, or for many in silicon, our DFT code warned of the partition, or left some electrons in basins without a nucleus. So all these charges may be far off.", "by_the_cell's_charge": {"0": {"guest": 1.54, "atom_that_it_replaces": 0.17, "nearest_neighbours": [{"element": "Ge", "count": 2, "mean_charge": -0.74, "in_the_perfect_crystal": -0.37}, {"element": "Si", "count": 2, "mean_charge": -0.32, "in_the_perfect_crystal": 0.05}]}}}, "second_code": {"method": "Our DFT code repeated the stable states in r²SCAN as single points on VASP's structures and spins, with its own PAW files and its own energies of the elements. It then searched each for a lower electronic state, with the spin free and the atoms held. The structures, the band edges, any change in a larger supercell and any hydrogen-like estimate are taken from the first calculation, so those aren't checked.", "formation_energy_from_the_elements_in_mid_gap": {"VASP_eV": 2.16, "dft_eV": 2.14, "difference_as_percent": -0.7}, "search_by_charge": {"0": "It found no state more than 0.05 eV lower."}}}, "HSE06": {"method": {"name": "HSE06 supercell at one k-point, with the atoms relaxed from where r²SCAN left them after a search in PBEsol, and corrected for its size, with r²SCAN's changes of energy in a larger supercell of 96 atoms at four k-points", "program": "Our DFT code, after the semilocal runs in VASP 6.6.1, with our own scripts for the search, the relaxations and the size correction", "known_error": "As it's run here, against 33 measured levels of 4d and 5d metals on a site (21 in Si or Ge), this method was 0.12 eV off on average, or 10% of the gap (32% at worst), and mostly too high, where guessing mid-gap is 26% off. Any that it didn't find in the gap (6) count as at its edge. That passed our mark. For impurities of all sorts it missed our pass mark in Ge, since it lacked over a fifth of the levels and it often mistook the change from one guest to another: 30 levels were 24% of the gap off on average, and mostly too high. The tests of the method as it's run here weren't blind: the calculation, and our rules for which values count, were refined after results on those cases had been seen, though nothing was fitted to them."}, "values": {"host_band_gap_eV": 0.91, "stable_charges": [0], "transition_levels": []}}, "DD-RSH-CAM": {"method": {"name": "DD-RSH-CAM supercell at one k-point, with the atoms relaxed from where r²SCAN left them after a search in PBEsol, and corrected for its size, with r²SCAN's changes of energy in a larger supercell of 96 atoms at four k-points", "program": "Our DFT code, after the semilocal runs in VASP 6.6.1, with our own scripts for the search, the relaxations and the size correction", "known_error": "As it's run here, against 31 measured levels of 4d and 5d metals on a site (21 in Si or Ge), this method was 0.17 eV off on average, or 13% of the gap (32% at worst), and mostly too high, where guessing mid-gap is 25% off. Any that it didn't find in the gap (6) count as at its edge. That passed our mark. It gave no value for 2 more. For impurities of all sorts it missed our pass mark in Ge, since it lacked over a fifth of the levels and it often mistook the change from one guest to another: 30 levels were 23% of the gap off on average, and mostly too high. The tests of the method as it's run here weren't blind: the calculation, and our rules for which values count, were refined after results on those cases had been seen, though nothing was fitted to them."}, "values": {"host_band_gap_eV": 0.86, "stable_charges": [2, 0], "further_charges_may_be_stable": true, "transition_levels": [{"charges": "+2/0", "above_valence_band_eV": 0.05, "below_conduction_band_eV": 0.81}]}}}, "agreement": "The functionals r²SCAN, HSE06 and DD-RSH-CAM disagree on whether this defect can turn positive (a donor level): in r²SCAN and HSE06 it is stable at a charge of 0; in DD-RSH-CAM at +2 and 0. A level counts here however deep it is, and needn't dope the crystal. Further charges may be stable in DD-RSH-CAM. No level has a value in two of them. These results aren't independent: the hybrids start from r²SCAN's structures and spins, or from each other's, and try no other charge, and r²SCAN takes HSE06's band edges.", "formation_energy_from_the_elements_in_mid_gap": {"about": "The guest comes from its element at 0 K, and any atom that it replaces returns to its own, so no compound limits their chemical potentials. The Fermi level is in the middle of HSE06's gap, and each method has its own lowest charge there. The elements have r²SCAN's structures and magnetic orders in each method, but for weak moments and moves worth under 0.05 eV, and any change that r²SCAN found in a larger supercell is added in each. Unless it's noted otherwise, the r²SCAN and rev-vdW-DF2 values are VASP's, shifted by our DFT code's difference from it on single points in r²SCAN. The HSE06 value comes from the same code and supercells as its levels, with no dispersion forces. The rev-vdW-DF2 value comes from single points in VASP on r²SCAN's structures and spins, at each charge within 0.5 eV of the lowest in r²SCAN. HSE06's and rev-vdW-DF2's formation energies haven't been checked against measurements. HSE06's value rests on elemental Hf, and a hybrid is poorly suited to a metal with partly filled d bands.", "r²SCAN": {"program": "VASP, shifted towards our DFT code", "charge": 0, "energy_eV": 2.14}, "HSE06": {"program": "our DFT code", "charge": 0, "energy_eV": 2.3, "by_charge_with_fermi_level_at_valence_band_top_eV": {"0": 2.3}}, "rev-vdW-DF2": {"program": "VASP, shifted towards our DFT code", "charge": 0, "energy_eV": 2.34}, "agreement": {"on_the_sign": "they agree", "spread_eV": 0.2, "spread_as_percent_of_the_mean_size": 9}}, "explaining_quantities": {"about": "These are for the first supercell, and the charges that came out stable, except those whose energy is only an estimate. Each functional relaxes from the last one's structure, and stops once it's predicted to gain under 8 meV more (16 in r²SCAN, after its first step), so distances may be a few hundredths of an Å off its own minimum, or still the last one's. One k-point can split bonds that should be equal, by as much as 6% for a soft centre in a narrow gap, and so a splitting of that size doesn't show a real distortion. A guest's move off its site may be false too. Orbitals are Kohn–Sham ones at the supercell's one k-point, which misses the band edges, and count from that functional's own valence-band top with no correction for the cell's charge, so they aren't transition levels. The nearest atoms needn't all be bonded.", "host_band_edges_on_r²SCAN's_structure_with_the_mean_potentials_aligned": {"r²SCAN": {"valence_band_top_eV": 0.0, "conduction_band_bottom_eV": 0.57}, "HSE06": {"valence_band_top_eV": -0.23, "conduction_band_bottom_eV": 0.69}}, "host_static_permittivity_in_r²SCAN_principal_values": [12.4, 12.4, 12.4], "r²SCAN": {"moments_and_shares": "within VASP's atomic spheres", "nearest_atoms_of_the_replaced_atom_Å": {"Si": [2.36, 2.36], "Ge": [2.39, 2.39]}, "by_charge": {"0": {"no_atom_moved_in_this_functional": true, "nearest_atoms_Å": {"Ge": [2.58, 2.58], "Si": [2.59, 2.59]}, "guest_off_its_site_Å": 0.03, "largest_move_of_a_host_atom_Å": 0.22, "the_cell's_moment_μB": 0, "highest_filled_orbital": {"eV": -0.29, "percent_on_the_guest": 16}, "lowest_empty_orbital": {"eV": 0.9, "percent_on_the_guest": 45}}}}, "HSE06": {"moments_and_shares": "Hirshfeld's and Voronoi's, in our DFT code", "nearest_atoms_of_the_replaced_atom_Å": {"Si": [2.36, 2.36], "Ge": [2.39, 2.39]}, "by_charge": {"0": {"nearest_atoms_Å": {"Ge": [2.61, 2.61], "Si": [2.61, 2.61]}, "guest_off_its_site_Å": 0.02, "largest_move_of_a_host_atom_Å": 0.24, "the_cell's_moment_μB": 0, "highest_filled_orbital": {"eV": -0.32, "percent_on_the_guest": 9}, "lowest_empty_orbital": {"eV": 1.31, "percent_on_the_guest": 18}}}}, "DD-RSH-CAM": {"moments_and_shares": "Hirshfeld's and Voronoi's, in our DFT code", "nearest_atoms_of_the_replaced_atom_Å": {"Si": [2.36, 2.36], "Ge": [2.39, 2.39]}, "by_charge": {"+2": {"nearest_atoms_Å": {"Si": [2.57, 2.59, 2.7, 2.72, 2.77, 3.12], "Ge": [2.63, 3.15]}, "guest_off_its_site_Å": 1.7, "largest_move_of_a_host_atom_Å": 0.23, "the_cell's_moment_μB": 0, "highest_filled_orbital": {"eV": -0.42, "percent_on_the_guest": 5}, "lowest_empty_orbital": {"eV": 0.75, "percent_on_the_guest": 7}}, "0": {"nearest_atoms_Å": {"Si": [2.61, 2.61], "Ge": [2.62, 2.62]}, "guest_off_its_site_Å": 0.02, "largest_move_of_a_host_atom_Å": 0.25, "the_cell's_moment_μB": 0, "highest_filled_orbital": {"eV": -0.3, "percent_on_the_guest": 10}, "lowest_empty_orbital": {"eV": 1.24, "percent_on_the_guest": 18}}}}}, "structure": {"host": {"relaxed_in": "r²SCAN", "relaxed_by": "our DFT code", "cell": {"a": 3.886, "c": 5.493}, "sites": [["Ge", "1a", 0, 0, 0], ["Si", "1c", 0.5, 0.5, 0.5], ["Si", "2g", 0, 0.5, 0.2549]], "starting_structure": "an ordered model of a disordered alloy, made by putting other elements into a structure from the Materials Project or the Crystallography Open Database and relaxing it with the learned potential PET-OMat"}, "defect_in_r²SCAN": {"supercell_vectors_Å": [[-3.886, -7.771, -5.493], [3.886, -7.771, 5.493], [-7.771, 3.886, 5.493]], "the_16_nearest_atoms_from_the_guest_by_charge_Å": {"0": [["Ge", 0.0, -2.08, -1.53], ["Ge", 0.01, 2.09, -1.52], ["Si", -2.11, 0.01, 1.5], ["Si", 2.11, 0.02, 1.51], ["Si", 0.01, -3.85, 0.05], ["Si", -0.02, 3.87, 0.05], ["Si", -3.91, 0.0, 0.0], ["Si", -1.97, -1.95, 2.76], ["Si", 1.98, -1.95, 2.76], ["Si", -1.97, 1.98, 2.76], ["Si", 3.93, 0.03, 0.06], ["Si", 1.99, 1.99, 2.76], ["Si", -1.98, 1.97, -2.82], ["Si", 1.99, -1.96, -2.83], ["Si", -1.98, -1.98, -2.83], ["Si", 1.99, 1.98, -2.84]]}}}, "notes": {"on all the methods": ["Charges from +2 to −4 were calculated, in a supercell of 48 atoms whose images lie 10.3 Å apart. There, at one mean-value k-point, away from Γ, VASP relaxed 137 defect structures with PBEsol, and then, with r²SCAN, the best at each charge that the defect held. A relaxation stops, often at its first step in the second functional, once it is predicted to gain under 4 meV more in the first or 8 meV in the second (16 after its first step), and that gain is counted. One that runs out of steps may have up to 50 meV left. The size correction (after Kumagai and Oba) uses a static permittivity of 12.4. Of the structures in PBEsol, 48 began from random distortions on the reported site, at charges of +2, +1, 0 and −1, and eight of these came to no usable end. Where PBEsol left other forms near the best there, the lowest few were relaxed in r²SCAN too. Next, eight in PBEsol began from the best structure of a nearby charge. Of the forms from PBEsol, the best with the guest on its site was also relaxed in r²SCAN, however high it lay, at −2, −3 and −4. That stage lowered the first supercell's own state by 0.19 eV at 0 and 0.28 eV at −2. Each of two sites of Si had its own search through the charges. The numbers here are for the site Si2, on which the defect costs least in r²SCAN, to within 0.1 eV, in mid-gap.", "The levels on the other site are only for information, and are from r²SCAN's energies in the first supercell, counted from HSE06's valence-band top. On Si1 it costs 0.28 eV more in mid-gap, and has no level in the gap.", "An electron that might trap itself beside it wasn't sought.", "Only the nearest neighbours are listed, so longer bonds may be left out.", "An element's sites are numbered in the order in which the structure lists them.", "Every value leaves out spin–orbit coupling, which in r²SCAN narrows the host's gap by 0.04 eV (7%). It is strong in the 5d shell of Hf, so any level or spin that involves that shell is less sure.", "The host was relaxed with its symmetry kept. On a coarser k-mesh that both codes took, VASP's gap with the supercell's PAW files differs from our DFT code's in HSE06 by +0.010 eV (+1.1%), and in DD-RSH-CAM by +0.031 eV (+3.5%).", "DD-RSH-CAM's share of exact exchange comes from the electronic permittivity in r²SCAN, and wasn't made self-consistent. Fitted to the screening in the random-phase approximation on r²SCAN's bands, its inverse range is 1.23 Å⁻¹.", "The search can still miss a lower structure. In 91 settled defects of a random sample, twelve further random starting structures at each charge that they held lowered the least energy at some Fermi level by over 0.1 eV in 11, in r²SCAN's first supercell. The median of those falls was 0.4 eV (17% of the gap), and the largest 1.9 eV. Counting unstable charges too, 27 of 424 states fell by over 0.1 eV. This record's values include no such further random structures.", "At a charge of 0 and −2, the search's last stage replaced its earlier state, for a gain of under 0.5 eV. That earlier state could still be the lower in a larger supercell or a hybrid.", "To scale any error here, 0.1 eV is 11% of this crystal's gap in HSE06. The tests and other runs of ours that the methods' notes cite mostly used earlier builds of the programs."], "on r²SCAN": ["Aligned by the mean electrostatic potential, HSE06's valence-band top lies 0.23 eV below r²SCAN's, and its conduction-band bottom 0.12 eV above r²SCAN's, whose gap is 0.57 eV with the supercell's settings. Unless it is said below, a deep level stays put while those edges move, so its depth changes by that edge's shift.", "With r²SCAN, VASP also relaxed the states that are stable or nearly so in a larger supercell, of 96 atoms whose images lie 13.5 Å apart, and corrected them likewise. That changed their energies by +0.21 eV at +1 and +0.13 eV at 0. In that cell they and the perfect crystal were last relaxed with four k-points in place of one, which by itself changed their energies by up to 0.07 eV. One more state was run in that cell, but at a charge of −1, a carrier that was held in the first cell didn't stay localised there by our test, which can be too strict, so its energy is less sure. The results include those changes, while the structures are the first cell's. Any other charge takes the change of the nearest one that was repeated. Counting from the valence-band top, the first cell alone gave no level in the gap. A still larger cell might move the formation energy by up to as much again, either way.", "Where one more hole or electron leaves the structure and the other spins much as they were, the number of such carriers that are taken to move with their band edge grows by at most one, and beyond the stable charges it doesn't fall. ", "The defect is neutral at every Fermi level, with no level in the gap. No positive state was found to be stable in the gap (though the crossing (+1/0) lies only 0.16 eV inside the valence band). No negative state was found to be stable in the gap (though the crossing (0/−1) lies only 0.29 eV inside the conduction band).", "At a charge of 0, it has 2 Ge at 2.58 Å and 2 Si at 2.59 Å, where Si had 2 Si at 2.36 Å and 2 Ge at 2.39 Å.", "At a charge of +2 it or the atoms near it can rearrange, but the best such structure that was found misses being stable by 0.22 eV where it comes nearest: it has 6 Si at 2.58 to 3.12 Å and 1 Ge at 2.61 Å, where Si had 2 Si at 2.36 Å and 2 Ge at 2.39 Å (of which 1 Ge is now 3.89 Å away), and lies 1.7 Å off the site.", "These energies put the crystal 8 meV per atom above its competing phases of other formulas, which is within the functional's error, so it is taken as level with them, which narrows the chemical potentials' range or fixes them.", "Where Hf has a partly filled d or f shell, its levels are less sure, since r²SCAN misplaces such a shell.", "With the Fermi level at the valence-band top, the formation energy is 8.57 eV at a charge of −3 and 10.56 eV at −4. By these runs those charges are never stable, and in a larger cell the defect may not keep them.", "At a charge of −2, where it isn't stable, the last carriers may be the band's own, which only so small a cell holds near the defect.", "The chemical potentials rest on energies at 0 K in r²SCAN, by our DFT code, of the elements, the host and any competing phases, each relaxed within its symmetry and searched for lower magnetic states in small cells. Those phases were picked from lists of known and predicted crystals by earlier calculations and learned potentials' estimates, so one may have been missed. Unmeasured cells that seem to be only the host with a little of the guest weren't counted."], "on HSE06": ["Our DFT code then relaxed the perfect cell and seven of the defect's structures in HSE06, on the same lattice. The perfect cell's atoms hardly moved. The valence-band top and the gap of 0.91 eV are HSE06's by our DFT code for the crystal's own cell, whose atoms were relaxed likewise, but on a k-mesh and with its symmetry kept. That narrowed the gap by 0.01 eV.", "At each structure's end our DFT code searched for a lower electronic state, with the net spin free. The atoms were held in that search, so it can miss a state that is lower only once they have moved. At a charge of −4 the state that counts is that search's, with no net spin, and lies 0.09 eV below the state with two unpaired electrons from which the search began, which is part of its gain on relaxing.", "With r²SCAN, VASP also relaxed the states that are stable or nearly so in a larger supercell, of 96 atoms whose images lie 13.5 Å apart, and corrected them likewise. That changed their energies by +0.21 eV at +1 and +0.13 eV at 0. In that cell they and the perfect crystal were last relaxed with four k-points in place of one, which by itself changed their energies by up to 0.07 eV. One more state was run in that cell, but at a charge of −1, a carrier that was held in the first cell didn't stay localised there by our test, which can be too strict, so its energy is less sure. HSE06 wasn't run in that cell, and its energies at those charges are given the same changes. Any other charge takes the change of the nearest one that was repeated.", "The defect is neutral at every Fermi level, with no level found in the gap. No positive state was found to be stable in the gap (though the crossing (+2/0) lies only 0.03 eV inside the valence band). No negative state was found to be stable in the gap (though the crossing (0/−1) lies only 0.33 eV inside the conduction band).", "Counting from the valence-band top, the study from r²SCAN's energies, in HSE06's gap of 0.92 eV on r²SCAN's structure, has no level in the gap.", "At a charge of 0, it has 2 Ge at 2.61 Å and 2 Si at 2.61 Å, where Si had 2 Si at 2.36 Å and 2 Ge at 2.39 Å.", "At a charge of +2 it can rearrange, but the best such structure that was found misses being stable by 0.07 eV where it comes nearest: it has 5 Si at 2.56 to 2.78 Å and 1 Ge at 2.62 Å, where Si had 2 Si at 2.36 Å and 2 Ge at 2.39 Å (of which 1 Ge is now 3.93 Å away), and lies 1.7 Å off the site.", "The defect's own relaxation in HSE06 gained 0.02 eV at +2, 0.00 eV at +1, 0.01 eV at 0, 0.01 eV at −1, 0.01 eV at −2, 0.01 eV at −3 and 0.10 eV at −4.", "Where Hf has a partly filled d or f shell, its levels are less sure, since its starting structures and spins come from semilocal functionals, and a hybrid too can misplace such a shell."], "on DD-RSH-CAM": ["Our DFT code then relaxed the perfect cell and seven of the defect's structures in DD-RSH-CAM, on the same lattice. The perfect cell's atoms hardly moved. The valence-band top and the gap of 0.86 eV are DD-RSH-CAM's by our DFT code for the crystal's own cell, whose atoms were relaxed likewise, but on a k-mesh and with its symmetry kept. That narrowed the gap by 0.03 eV. DD-RSH-CAM's share of exact exchange falls from 100% at short range to 8% at long range, which is the inverse of the crystal's electronic permittivity, and is half way between at 0.4 Å.", "At each structure's end our DFT code searched for a lower electronic state, with the net spin free. The atoms were held in that search, so it can miss a state that is lower only once they have moved. At a charge of −4 the state that counts is that search's, with no net spin, and lies 0.08 eV below the state with two unpaired electrons from which the search began, which is part of its gain on relaxing.", "With r²SCAN, VASP also relaxed the states that are stable or nearly so in a larger supercell, of 96 atoms whose images lie 13.5 Å apart, and corrected them likewise. That changed their energies by +0.21 eV at +1 and +0.13 eV at 0. In that cell they and the perfect crystal were last relaxed with four k-points in place of one, which by itself changed their energies by up to 0.07 eV. One more state was run in that cell, but at a charge of −1, a carrier that was held in the first cell didn't stay localised there by our test, which can be too strict, so its energy is less sure. DD-RSH-CAM wasn't run in that cell, and its energies at those charges are given the same changes. Any other charge takes the change of the nearest one that was repeated.", "As the Fermi level rises through the gap, the defect's charge goes from +2 to 0. (+2/0) lies 0.05 eV above the valence-band top and 0.81 eV below the conduction-band bottom. It takes more than one electron at once, but there the charge +1 lies 0.08 eV higher, so near that a negative U isn't shown. No negative state was found to be stable in the gap (though the crossing (0/−1) lies only 0.29 eV inside the conduction band).", "Counting from the valence-band top, the study from r²SCAN's energies, in HSE06's gap of 0.9 eV, has no level in the gap.", "At a charge of 0, it has 2 Si at 2.61 Å and 2 Ge at 2.62 Å, where Si had 2 Si at 2.36 Å and 2 Ge at 2.39 Å. At a charge of +2, it has 6 Si at 2.57 to 3.12 Å and 1 Ge at 2.63 Å, where Si had 2 Si at 2.36 Å and 2 Ge at 2.39 Å (of which 1 Ge is now 3.88 Å away), and lies 1.7 Å off the site.", "The defect's own relaxation in DD-RSH-CAM gained 0.01 eV at +2, 0.01 eV at +1, 0.01 eV at 0, 0.01 eV at −1, 0.01 eV at −2, 0.01 eV at −3 and 0.10 eV at −4.", "Where Hf has a partly filled d or f shell, its levels are less sure, since its starting structures and spins come from semilocal functionals, and a hybrid too can misplace such a shell. That near the valence-band top, and at so high a charge, (+2/0) may not lie in the gap at all, given the error of the correction for the cell's size."]}, "run_times": ["HSE06 single point, with a search for lower states, in our DFT code (48 atoms): 65 s on 8 vCPUs (AMD EPYC).", "HSE06 relaxation, with a search for lower states, in our DFT code, 8 runs (48 atoms): 29 to 481 s each on 8 vCPUs (AMD EPYC, Intel Xeon).", "HSE06 band edges of the host in our DFT code (4 atoms): 4 s on 16 vCPUs (AMD EPYC).", "HSE06 relaxation of the host's own cell in our DFT code (4 atoms): 11 s on 8 vCPUs (Intel Xeon).", "HSE06 band edges of the host in our DFT code (4 atoms): 14 s on 8 vCPUs (Intel Xeon).", "DD-RSH-CAM single point, with a search for lower states, in our DFT code (48 atoms): 68 s on 8 vCPUs (AMD EPYC).", "DD-RSH-CAM relaxation, with a search for lower states, in our DFT code, 8 runs (48 atoms): 33 to 1,293 s each on 8 vCPUs (AMD EPYC, Intel Xeon).", "DD-RSH-CAM band edges of the host in our DFT code (4 atoms): 4 s on 16 vCPUs (AMD EPYC).", "DD-RSH-CAM relaxation of the host's own cell in our DFT code (4 atoms): 11 s on 8 vCPUs (AMD EPYC).", "DD-RSH-CAM band edges of the host in our DFT code (4 atoms): 12 s on 8 vCPUs (Intel Xeon).", "HSE06 single point of a reference in our DFT code, 2 runs (2 atoms): 7 to 21 s each on 8 vCPUs (AMD EPYC).", "r²SCAN single point, with a search for lower states, in our DFT code, 2 runs (48 atoms): 25 to 100 s each on 8 vCPUs (AMD EPYC, Intel Xeon).", "r²SCAN single point of a reference in our DFT code, 2 runs (2 atoms): 2 to 5 s each on 8 vCPUs (AMD EPYC)."]}